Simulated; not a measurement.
{"formula": "HfSeS", "space_group": "P3m1", "property": "refractive index and optical absorption", "method": {"name": "r²SCAN+rVV10 by independent particles, moved to HSE06's gap, without excitons, local fields, phonons or spin–orbit coupling", "program": "dft", "known_error": "In our tests on 54 crystals with direct gaps over 1.2 eV, it missed the refractive index measured below the gap by 3% on average, while Abbe numbers were about a quarter too high, and absorption near the edge was often only half the measured."}, "notes": ["Local fields would lower the index and the absorption most for light polarised perpendicular to its layers. In our tests on four layered semiconductors, that index less the one within the layers was 0.2 to 0.6 too high, so a large birefringence may be half the real one, and a small one many times too small or of the wrong sign.", "The onsets share the error of HSE06's gap. In our tests on 150 semiconductors to which it gave 1 to 4 eV, HSE06 missed the measured gap by 0.3 eV on average, and was up to about 1 eV too narrow in ionic ones.", "The remaining notes are on the crystal's structure and ground state.", "With spin–orbit coupling a gap in r²SCAN+rVV10 is usually too narrow, so it needn't be nearer the real one than the gap without."], "caution": "Some of these results are doubtful; see the notes after them.", "values": {"refractive_index_at_long_wavelengths": 2.93, "electronic_permittivity": 8.57, "refractive_index_at_589_nm": 3.47, "refractive_index_at_589_nm_by_polarisation": {"across c": 3.72, "along c": 2.92}, "birefringence_at_long_wavelengths": 0.465, "birefringence_at_589_nm": 0.798, "abbe_number": null, "onset_of_direct_absorption_at_1_per_μm_eV": 2.45, "onset_above_band_gap_eV": 1.02, "onset_of_direct_absorption_at_10_per_μm_eV": 2.55, "direct_absorption_at_589_nm_per_μm": 0, "efficiency_of_an_ideal_solar_cell_0.5_μm_thick_by_direct_absorption_percent": 6.8}, "measured": ["Measured on HfSSe (CdI2 type, P-3m1): electronic permittivity 9.8 (in the basal plane, 298 K, infrared reflectance)."], "structure": {"cell": {"a": 3.69, "c": 6.051}, "sites": [["Hf", "1a", 0, 0, 0], ["Se", "1b", "1/3", "2/3", 0.2655], ["S", "1c", "2/3", "1/3", 0.7708]], "relaxed_in": "r²SCAN+rVV10", "starting_structure": "a calculated one from the Materials Project"}, "ground_state": {"method": "r²SCAN+rVV10", "program": "dft", "energy_above_hull_meV_per_atom": 2, "magnetic_order": "none"}, "notes_on_the_results": {"notes": ["Every transition is moved up by 0.54 eV, which makes the least direct gap 2.45 eV, as in HSE06. The band gap in HSE06 is 1.43 eV, and without phonons nothing is absorbed between the two.", "The transition across r²SCAN+rVV10's least direct gap, at Γ, is allowed: its Kane energy 2|p|²/m is 3.08 eV, as a mean over polarisations (4.6 across c and 0.02 along c). Several states lie at each end, and the Kane energy is summed over those at one end.", "The polarisations' onsets lie close together: their spread, from where one reaches 1 per μm to where all do, is 0.08 eV.", "Up to 9 eV, the mean ε₂, smoothed, has peaks of 20 at 3.1 eV and 8.8 at 6.9 eV.", "The mean index rises by 1.1387 from 656 to 486 nm, for an Abbe number of 2.2, which doesn't count, since the crystal absorbs at or near those wavelengths.", "Sunlight (AM1.5G) offers 31.6 mA/cm² above the band gap of 1.43 eV, of which a film 500 nm thick on a mirror, with no reflection at its front, absorbs 6.7 by direct transitions. With only the radiative loss of a perfect absorber with that gap, a film's efficiency would be 6.8%. With so indirect a gap a real film also absorbs with a phonon's help, as silicon does, and could be far more efficient.", "Spin–orbit coupling, which is left out, narrows the least direct gap by 0.20 eV, and may move the onsets by as much.", "The remaining notes are on the crystal's structure and ground state.", "At its size, the gap in r²SCAN+rVV10 is typically 20 to 40% too narrow, by our tests, and can be under half the real one."]}, "run_times": {"this_property": ["HSE06 single point with band energies (3 atoms, 243 k-points, bands at 4 k-points): 10 s on 16 vCPUs (AMD EPYC).", "r²SCAN+rVV10 single point with independent-particle optics, 2 runs (3 atoms, 288 k-points): 11 s (1 k-point for the optics, 11 empty bands) and 64 s (19 empty bands) on 4 vCPUs (AMD EPYC).", "Together these used 7.7 vCPU-minutes."]}}